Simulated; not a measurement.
{"formula": "Ag2Ga2Te3Se", "space_group": "C2", "property": "Seebeck coefficient against doping and temperature", "of": {"carriers": "holes"}, "method": {"name": "Boltzmann equation at a constant relaxation time, on r²SCAN's bands with spin–orbit coupling and without rVV10", "program": "The DFT code and BoltzTraP2 26.3.1", "known_error": "In our tests on 18 doped crystals with gaps under 1 eV in r²SCAN, it missed 76 measured coefficients by 24 μV/K in the median, and nine in ten by under 100."}, "notes": ["BoltzTraP2 interpolated the bands from 242 k-points that symmetry leaves distinct, and misses further points near the edges by about 1 meV.", "Each mass is that of one parabolic band with as many holes and the same conductivity or Seebeck coefficient. Those are of the holes alone, and count the undoped crystal's own among them.", "The values without an axis are for grains of all orientations side by side. In so low a symmetry the axes are the conductivity's principal ones, which are found anew at each doping and temperature.", "While one sign of carrier conducts, the coefficient depends on how the relaxation time changes with energy, and not on its length. The second set of values has scattering in proportion to the density of states, which in doped crystals missed measurements by more, nearly always falling short, and sometimes had the wrong sign.", "Doping only moves the Fermi level in the static crystal's bands, which is crude at 10²¹ per cm³. Phonon drag and polarons are left out, and whether the crystal can be so doped or so heated isn't calculated.", "The remaining notes are on the crystal's structure and ground state.", "r²SCAN+rVV10 puts Cu's and Ag's filled d levels too high, so such a compound's gap is typically 0.6 to 1.1 eV too narrow, and can close.", "With spin–orbit coupling a gap in r²SCAN+rVV10 is usually too narrow, so it needn't be nearer the real one than the gap without."], "caution": "Some of these results are doubtful; see the notes after them.", "values": {"net_doping_per_cm3": [1e+18, 1e+19, 1e+20, 1e+21], "seebeck_coefficient_microvolt_per_K": {"300 K": [377, 203, 99, 38], "600 K": [529, 339, 181, 72], "900 K": [342, 418, 242, 101]}, "seebeck_coefficient_with_scattering_by_density_of_states_microvolt_per_K": {"300 K": [276, 105, 29, 5], "600 K": [391, 215, 75, 9], "900 K": [-336, 241, 125, 20]}, "seebeck_coefficient_by_axis_microvolt_per_K": {"best conducting": {"300 K": [353, 179, 85, 42], "600 K": [500, 311, 163, 81], "900 K": [351, 398, 225, 111]}, "second": {"300 K": [396, 234, 106, 35], "600 K": [552, 361, 186, 64], "900 K": [331, 436, 257, 91]}, "third": {"300 K": [415, 223, 111, 37], "600 K": [550, 357, 196, 71], "900 K": [342, 427, 245, 99]}}, "conductivity_over_relaxation_time_1e18_per_ohm_m_s": {"300 K": [0.071, 0.64, 4.7, 34], "600 K": [0.052, 0.5, 4.4, 32], "900 K": [0.058, 0.42, 3.9, 28]}, "conductivity_over_relaxation_time_by_axis_1e18_per_ohm_m_s": {"best conducting": {"300 K": [0.12, 0.98, 5.7, 37], "600 K": [0.068, 0.65, 5.0, 35], "900 K": [0.065, 0.48, 4.2, 31]}, "second": {"300 K": [0.05, 0.47, 4.4, 33], "600 K": [0.044, 0.43, 4.1, 31], "900 K": [0.055, 0.39, 3.8, 27]}, "third": {"300 K": [0.047, 0.47, 4.1, 32], "600 K": [0.044, 0.43, 4.1, 30], "900 K": [0.052, 0.38, 3.6, 26]}}, "undoped_seebeck_coefficient_microvolt_per_K": {"600 K": -384, "900 K": -264}, "undoped_seebeck_coefficient_with_scattering_by_density_of_states_microvolt_per_K": {"600 K": -563, "900 K": -373}, "undoped_seebeck_coefficient_by_axis_microvolt_per_K": {"best conducting": {"600 K": -364, "900 K": -271}, "second": {"600 K": -391, "900 K": -252}, "third": {"600 K": -402, "900 K": -269}}, "undoped_conductivity_over_relaxation_time_1e18_per_ohm_m_s": {"600 K": 0.0039, "900 K": 0.065}, "undoped_conductivity_over_relaxation_time_by_axis_1e18_per_ohm_m_s": {"best conducting": {"600 K": 0.0043, "900 K": 0.07}, "second": {"600 K": 0.0038, "900 K": 0.064}, "third": {"600 K": 0.0035, "900 K": 0.06}}, "undoped_carriers_of_each_sign_per_cm3": {"600 K": 1.3e+16, "900 K": 2.5e+17}, "fermi_level_below_the_valence_band_top_eV": {"300 K": [-0.04, 0.02, 0.13, 0.36], "600 K": [-0.17, -0.05, 0.1, 0.35], "900 K": [-0.33, -0.15, 0.05, 0.32]}, "conductivity_mass_in_electron_masses": {"300 K": [0.4, 0.44, 0.59, 0.83], "600 K": [0.54, 0.56, 0.64, 0.89], "900 K": [0.67, 0.68, 0.73, 1.0]}, "seebeck_mass_in_electron_masses": {"300 K": [0.4, 0.46, 0.77, 1.3], "600 K": [0.66, 0.69, 0.87, 1.2], "900 K": [0.88, 0.89, 0.98, 1.2]}, "highest_power_factor_over_relaxation_time_1e10_W_per_m_K2_s": {"300 K": 5.6, "600 K": 19, "900 K": 32}, "doping_at_that_power_factor_per_cm3": {"300 K": 4e+20, "600 K": 5e+20, "900 K": 5e+20}, "seebeck_coefficient_at_that_power_factor_microvolt_per_K": {"300 K": 60, "600 K": 104, "900 K": 137}, "with_a_coefficient_of_at_least_100_microvolt_per_K": {"highest_power_factor_over_relaxation_time_1e10_W_per_m_K2_s": {"300 K": 4.6}, "doping_at_that_power_factor_per_cm3": {"300 K": 1e+20}, "seebeck_coefficient_at_that_power_factor_microvolt_per_K": {"300 K": 100}}, "gap_of_these_bands_eV": 0.66}, "structure": {"cell": {"a": 13.197, "b": 6.291, "c": 6.198, "beta": 117.02}, "sites": [["Ag", "4c", 0.1179, 0, 0.857], ["Ga", "4c", 0.1218, 0.4778, 0.3822], ["Te", "2a", 0, 0.7118, 0], ["Te", "4c", 0.2499, 0.7345, 0.7341], ["Se", "2b", 0, 0.2663, 0.5]], "relaxed_in": "r²SCAN+rVV10", "starting_structure": "a calculated one from the Open Quantum Materials Database"}, "ground_state": {"method": "r²SCAN+rVV10", "program": "dft", "energy_above_hull_meV_per_atom": 9, "magnetic_order": "none"}, "notes_on_the_results": {"notes": ["The undoped crystal's own electrons and holes change the coefficient by 10 μV/K or more up to 10¹⁸ per cm³ at 900 K, and the second set's often at heavier doping and lower temperature too. Those values hang on the gap, and on giving electrons and holes the same relaxation time. r²SCAN usually makes a gap too narrow. HSE06 gives these bands a gap of 1.11 eV.", "The bands have a gap of 0.66 eV, against a gap of 0.79 eV without spin–orbit coupling.", "Within 0.3 eV of their top, the valence bands have maxima at Γ (one valley) and at Γ (one valley, 0.15 eV lower).", "The undoped values hang on the gap, and the coefficient above all on the assumption that electrons and holes have the same relaxation time. At 600 K they hold only for a perfect crystal, since a real one's defects can outnumber so few carriers. At 300 K the gap is too wide for the sums to give them.", "The highest power factor is sought among the dopings of 10¹⁷ to 10²¹ per cm³ that give the coefficient the carriers' own sign, and leave the Fermi level within 0.5 eV of the gap. At 300 K its coefficient is under 100 μV/K in size, so the carriers' own conduction of heat would leave a poor thermoelectric."]}, "run_times": {"this_property": ["r²SCAN single point, 2 runs (8 atoms): 12 s (48 k-points) and 27 s (180 k-points) on 4 vCPUs (AMD EPYC).", "r²SCAN single point with band energies (8 atoms, 120 k-points, bands at 157 k-points): 16 s on 16 vCPUs (AMD EPYC).", "r²SCAN single point with band energies (8 atoms, 120 k-points, bands at 5 k-points): 22 s on 4 vCPUs (AMD EPYC).", "r²SCAN+SOC single point with band energies, 4 runs (8 atoms, 75 k-points): from 23 s (bands at 26 k-points) to 56 s (bands at 105 k-points) on 16 vCPUs (AMD EPYC), summing to 2.8 min.", "BoltzTraP2, band interpolation and Boltzmann transport (8 atoms, 10 bands, 242 irreducible k-points): 17 s on 4 vCPUs (AMD EPYC).", "BoltzTraP2, band interpolation and search for valleys (8 atoms, 10 bands, 242 irreducible k-points): 12 s on 4 vCPUs (AMD EPYC).", "Together these used 54 vCPU-minutes."]}}